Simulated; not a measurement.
{"formula": "CdCl2", "space_group": "P-3m1", "property": "band gap", "method": {"name": "HSE06, without phonons or spin–orbit coupling, but for the values that name the coupling", "program": "dft"}, "values": {"band_gap_eV": 5.0, "gap_type": "indirect", "valence_top_at": "M", "conduction_bottom_at": "Γ", "least_direct_gap_eV": 5.13, "least_direct_gap_at": "Γ", "band_gap_with_spin_orbit_eV": 4.98}, "measured": ["Measured on CdCl2 (R-3m): band gap 6.4 eV (single crystal, near-normal-incidence reflectance).", "Measured on CdCl2 (phase not stated): band gap 6.7 eV (35 K, approximate, onset of interband transition above exciton peak, reflectance)."], "structure": {"cell": {"a": 3.829, "c": 5.827}, "sites": [["Cd", "1a", 0, 0, 0], ["Cl", "2d", "1/3", "2/3", 0.2469]], "relaxed_in": "r²SCAN+rVV10", "starting_structure": "a calculated one from the Materials Project"}, "ground_state": {"method": "r²SCAN+rVV10", "program": "dft", "energy_above_hull_meV_per_atom": 0, "band_gap_eV": 4.19, "magnetic_order": "none"}, "notes_on_the_results": {"notes": ["The gap with spin–orbit coupling is HSE06's, less the 0.02 eV that the coupling takes from the gap in r²SCAN on this structure.", "The remaining notes are on the crystal's structure and ground state.", "The crystal's relaxation began in space group C2/m with 3 atoms in the primitive cell, and ended within 0.03 Å of the higher symmetry of space group P-3m1."], "on_the_method": {"known_error": "In our tests on ten ionic halides to which it gave 4 to 6 eV, HSE06 was 1.1 to 2.6 eV narrower than the measured band gap."}}, "run_times": {"this_property": ["HSE06 single point with band energies (3 atoms, 75 k-points, bands at 6 k-points): 9 s on 16 vCPUs (Intel Xeon).", "r²SCAN single point, 2 runs (3 atoms): 5 s (128 k-points) and 9 s (576 k-points) on 4 vCPUs (Intel Xeon).", "r²SCAN single point with band energies, 2 runs (3 atoms, 128 k-points): 5 s (bands at 35 k-points) and 8 s (bands at 232 k-points) on 4 vCPUs (Intel Xeon).", "r²SCAN+SOC single point with band energies (3 atoms, 128 k-points, with a search for the band edges over many further k-points): 20 s on 4 vCPUs (Intel Xeon).", "Together these used 5.5 vCPU-minutes.", "Of these, the runs added for a study of the band edges with spin–orbit coupling (methods run: r²SCAN, r²SCAN+SOC) used 3.1 vCPU-minutes.", "A calculation may also rest on runs that weren't added for it."]}}